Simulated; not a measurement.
{"formula": "C4H6ClNO6S2", "space_group": "P2_12_12_1", "property": "orbital make-up of the electronic states", "method": {"name": "r²SCAN+rVV10, with Löwdin's projections of the states", "program": "our DFT code", "known_error": "In our tests on 61 crystals, our DFT code and VASP agreed within 0.05 eV on a centre and 1 point on a share nine times in ten, but another choice of orbitals often changes a share by 10 to 60% of itself, and typically moves a centre by 0.1 eV, or by 0.3 for an early metal's d and 0.7 for a metal's p."}, "notes": ["Our DFT code projects the states on free atoms' orbitals, made orthogonal by Löwdin's method, and our own script averages over energy, so counts and shares are approximate.", "A shell's centre is the mean energy of the middle 80% of its filled states, over all its element's atoms, and its marks are the means around their 10% and 90% points. Its count includes its share of the bonds, so a formally empty shell has one too.", "Energies are from the valence-band top, and states are counted down to −12 eV. A shell may have gaps between its marks, so its centre is a mean and needn't be a level. Weight in a distant band can pull a mark far out, and the centre too.", "The shares of the highest filled and the lowest empty state are means over any states that are degenerate with them. Those within 0.3 eV can differ, since a flatter band nearby can outweigh that state.", "The rest of the states lies in shells that aren't named, such as most elements' outer s, or in no orbital, as between the atoms.", "The remaining notes are on the crystal's structure and ground state.", "In a crystal of molecules, the gap in r²SCAN+rVV10 was typically 35 to 45% narrower than by G₀W₀ in our tests."], "caution": "Some of these results are doubtful; see the notes after them.", "values": {"filled_shells": {"C 2p": {"electrons_per_atom": 2.7, "centre_eV": -4.7, "lower_mark_eV": -8.6, "upper_mark_eV": -2.0}, "H 1s": {"electrons_per_atom": 0.6, "centre_eV": -4.7, "lower_mark_eV": -8.8, "upper_mark_eV": -2.6}, "O 2p": {"electrons_per_atom": 4.7, "centre_eV": -2.92, "lower_mark_eV": -6.2, "upper_mark_eV": -0.8}, "N 2p": {"electrons_per_atom": 3.9, "centre_eV": -4.81, "lower_mark_eV": -10.7, "upper_mark_eV": -0.9}, "S 3p": {"electrons_per_atom": 1.6, "centre_eV": -6.52, "lower_mark_eV": -10.5, "upper_mark_eV": -3.8}, "Cl 3p": {"electrons_per_atom": 5.0, "centre_eV": -2.04, "lower_mark_eV": -6.1, "upper_mark_eV": -0.9}}, "shares_within_0.3_eV_of_the_valence_band_top_percent": {"O 2p": 73, "Cl 3p": 11, "C 2p": 6, "N 2p": 5, "the rest": 5}, "shares_within_0.3_eV_of_the_conduction_band_bottom_percent": {"C 2p": 45, "O 2p": 39, "Cl 3p": 5, "N 2p": 3, "S 3p": 1, "the rest": 5}, "shares_of_the_highest_filled_state_percent": {"O 2p": 73, "Cl 3p": 11, "C 2p": 6, "N 2p": 5, "the rest": 5}, "shares_of_the_lowest_empty_state_percent": {"C 2p": 46, "O 2p": 38, "Cl 3p": 5, "N 2p": 4, "S 3p": 1, "the rest": 5}}, "structure": {"cell": {"a": 8.734, "b": 9.251, "c": 11.341}, "sites": [["C", "4a", 0.0048, 0.3007, 0.0661], ["C", "4a", 0.034, 0.6526, 0.4877], ["C", "4a", 0.0658, 0.9067, 0.7479], ["C", "4a", 0.1353, 0.6358, 0.11], ["H", "4a", 0.0179, 0.8883, 0.8355], ["H", "4a", 0.1131, 0.7353, 0.1584], ["H", "4a", 0.1163, 1.0138, 0.7415], ["H", "4a", 0.147, 0.8215, 0.7261], ["H", "4a", 0.1639, 0.5492, 0.1712], ["H", "4a", 0.2221, 0.65, 0.0422], ["O", "4a", 0.0187, 0.3133, 0.171], ["O", "4a", 0.0654, 0.1729, 0.5613], ["O", "4a", 0.1515, 0.2534, 0.8524], ["O", "4a", 0.1367, 0.633, 0.5546], ["O", "4a", 0.1548, 0.0677, 0.3728], ["O", "4a", 0.1884, 0.518, 0.836], ["N", "4a", -0.0038, 0.9162, 0.513], ["S", "4a", 0.0366, 0.0879, 0.4579], ["S", "4a", 0.0881, 0.3969, 0.8499], ["Cl", "4a", 0.0736, 0.0139, 0.076]], "relaxed_in": "r²SCAN+rVV10", "starting_structure": "a measured one from the Crystallography Open Database"}, "ground_state": {"method": "r²SCAN+rVV10", "program": "our DFT code", "energy_above_hull_meV_per_atom": 318, "magnetic_order": "none"}, "notes_on_the_results": {"notes": ["What a shell has below the lowest energy that is counted, as in the 2s bands of N, O and F, is left out, so its count can be short. That limit may run through a band here, so the marks and centres of N 2p and S 3p may depend on it."]}, "run_times": {"this_property": ["Our DFT code, r²SCAN+rVV10 single point with density of states (80 atoms, 3×3×3 k-mesh, 210-point k-mesh for the density of states): 8.1 min on 16 vCPUs (Intel Xeon)."]}}